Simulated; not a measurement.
{"formula": "Rb2Ga2O(OH)6", "space_group": "Aea2", "property": "refractive index and optical absorption", "method": {"name": "r²SCAN by independent particles, moved to HSE06's gap, without excitons, local fields, phonons or spin–orbit coupling", "program": "dft", "known_error": "In our tests on 54 crystals with direct gaps over 1.2 eV, it missed the refractive index measured below the gap by 3% on average, while Abbe numbers were about a quarter too high, and absorption near the edge was often only half the measured."}, "notes": ["The remaining notes are on the crystal's structure and ground state.", "The gap in r²SCAN is typically 20 to 30% too narrow, by our tests."], "structure": {"cell": {"a": 10.391, "b": 7.803, "c": 10.378}, "sites": [["Rb", "8b", 0.2012, 0.027, 0], ["Ga", "8b", 0.0031, 0.2092, 0.264], ["O", "4a", 0, 0, 0.1901], ["O", "8b", 0.0597, 0.2196, 0.4327], ["O", "8b", 0.1227, 0.3337, 0.1682], ["O", "8b", 0.1508, 0.1721, 0.7535], ["H", "8b", -0.0007, 0.1778, 0.4965], ["H", "8b", 0.1266, 0.453, 0.1976], ["H", "8b", 0.2245, 0.2402, 0.725]], "relaxed_in": "r²SCAN", "starting_structure": "a guess, made by putting other elements into another crystal's structure, and relaxing or resizing it with learned potentials"}, "values": {"refractive_index_at_long_wavelengths": 1.56, "electronic_permittivity": 2.42, "refractive_index_at_589_nm": 1.57, "refractive_index_at_589_nm_by_polarisation": {"along a": 1.57, "along b": 1.58, "along c": 1.57}, "birefringence_at_long_wavelengths": 0.01, "birefringence_at_589_nm": 0.01, "abbe_number": 59, "onset_of_direct_absorption_at_1_per_μm_eV": 5.79, "onset_above_band_gap_eV": 0.11, "onset_of_direct_absorption_at_10_per_μm_eV": 6.59, "direct_absorption_at_589_nm_per_μm": 0, "efficiency_of_an_ideal_solar_cell_0.5_μm_thick_by_direct_absorption_percent": 0.0}, "ground_state": {"method": "r²SCAN", "program": "dft", "energy_above_hull_meV_per_atom": 0, "magnetic_order": "none"}, "notes_on_the_results": {"notes": ["Every transition is moved up by 1.17 eV, which makes the least direct gap 5.72 eV, as in HSE06. The band gap in HSE06 is 5.68 eV, and without phonons nothing is absorbed between the two.", "The transition across r²SCAN's least direct gap, at Γ, is allowed: its Kane energy 2|p|²/m is 1.50 eV, as a mean over polarisations (2.5 along a, 0.00 along b and 2.0 along c). That is summed over the 3 transitions within about 0.03 eV of the lowest.", "Some polarisation reaches 1 per μm at 5.76 eV, and at 5.98 eV all of them do, a spread of 0.23 eV. By axis, it is first reached at 5.76 eV along a, 5.98 eV along b and 5.79 eV along c.", "Up to 13 eV, the mean ε₂, smoothed by 0.1 eV, has peaks of 1.2 at 7.7 eV and 2.1 at 10.9 eV.", "The onsets share the error of HSE06's gap. In our tests on crystals other than halides to which it gave 4 to 6 eV, HSE06 missed 14 measured band gaps by 0.4 eV on average, nearly always too narrow, and 28 edges of absorption by as much, either way."]}, "run_times": {"this_property": ["HSE06 single point with band energies (34 atoms, 16 k-points, bands at 4 k-points): 24 s on 16 vCPUs (AMD EPYC).", "r²SCAN single point with independent-particle optics (34 atoms, 48 k-points, 24-point k-mesh for the optics, 186 bands, k·p interpolation between the k-points): 2.9 min on 4 vCPUs (Intel Xeon).", "r²SCAN single point with independent-particle optics (34 atoms, 48 k-points, 1 k-point for the optics, 61 empty bands): 84 s on 4 vCPUs (Intel Xeon).", "Together these used 24 vCPU-minutes."]}}